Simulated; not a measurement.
{"formula": "C12H20OS4", "space_group": "P-1", "property": "effective masses", "method": {"name": "r²SCAN+rVV10 without spin–orbit coupling or phonons, as the bare bands' conductivity masses, averaged over each edge's carriers at 300 K", "program": "The DFT code and BoltzTraP2 26.3.1"}, "notes": ["A carrier's mass is the harmonic mean over directions.", "The distance to the next band is the least at one k-point, among the states within 0.1 eV of the edge.", "A density-of-states mass gives the effective density of states at 300 K, and can lie under the conductivity mass where a band isn't parabolic.", "Values are capped at 50 mₑ. A heavier mass is only rough, and the interpolation's noise can make it far too light.", "Coordinates of k are in the reciprocal axes of the conventional cell.", "The remaining notes are on the crystal's structure and ground state.", "In a crystal of molecules, the gap in r²SCAN+rVV10 was typically 35 to 45% narrower than by G₀W₀ in our tests."], "caution": "Some of these results are doubtful; see the notes after them.", "structure": {"cell": {"a": 7.906, "b": 8.961, "c": 11.453, "alpha": 70.6, "beta": 82.93, "gamma": 66.73}, "sites": [["C", "2i", 0.0107, 0.1747, 0.0834], ["C", "2i", 0.0235, 0.3052, 0.7374], ["C", "2i", 0.0596, 0.822, 0.7863], ["C", "2i", 0.0802, 0.6516, 0.7719], ["C", "2i", 0.09, 0.0389, 0.3058], ["C", "2i", 0.1414, 0.2096, 0.5507], ["C", "2i", 0.1911, 0.191, 0.6813], ["C", "2i", 0.2513, 0.8445, 0.7661], ["C", "2i", 0.2572, 0.0096, 0.7752], ["C", "2i", 0.3312, 0.9884, 0.8817], ["C", "2i", 0.3455, 0.2603, 0.6658], ["C", "2i", 0.3858, 0.698, 0.8701], ["H", "2i", 0.0286, 0.5655, 0.3278], ["H", "2i", 0.0307, 0.0539, 0.0695], ["H", "2i", 0.0548, 0.3573, 0.2133], ["H", "2i", 0.0507, 0.0362, 0.4009], ["H", "2i", 0.0364, 0.1607, 0.5486], ["H", "2i", 0.0888, 0.7412, 0.2418], ["H", "2i", 0.0622, 0.3122, 0.823], ["H", "2i", 0.0814, 0.7207, 0.9893], ["H", "2i", 0.1257, 0.9121, 0.2981], ["H", "2i", 0.0861, 0.346, 0.4995], ["H", "2i", 0.1235, 0.6468, 0.6786], ["H", "2i", 0.1433, 0.1894, 0.071], ["H", "2i", 0.176, 0.5391, 0.8376], ["H", "2i", 0.2142, 0.0684, 0.2868], ["H", "2i", 0.262, 0.1506, 0.5003], ["H", "2i", 0.3016, 0.3872, 0.597], ["H", "2i", 0.3459, 0.0874, 0.9092], ["H", "2i", 0.3419, 0.5909, 0.9093], ["H", "2i", 0.3768, 0.2725, 0.7515], ["H", "2i", 0.471, 0.1774, 0.6326], ["O", "2i", 0.4081, 0.2782, 0.9701], ["S", "2i", 0.3534, 0.8243, 0.6104], ["S", "2i", 0.3763, 0.3864, 0.1799], ["S", "2i", 0.3933, 0.7855, 0.9929], ["S", "2i", 0.4646, 0.4247, 0.3244]], "relaxed_in": "r²SCAN+rVV10", "starting_structure": "a measured one from the Crystallography Open Database"}, "values": {"electron_mass_mₑ": 3.7, "electron_masses_by_direction_mₑ": {"at 5° from [011]": 1.9, "at 10° from [01−1]": 3.6, "normal to the bc plane": "over 50"}, "electron_density_of_states_mass_mₑ": 5.5, "effective_density_of_conduction_states_at_300_K_per_cm3": 3.2e+20, "conduction_bottom_at": "near k = (0.28, 0.02, −0.05)", "distance_to_the_next_conduction_band_eV": 0.06, "hole_mass_mₑ": 12, "hole_masses_by_direction_mₑ": {"at 5° from [01−1]": 5.3, "at 18° from the normal to the bc plane": 25, "at 8° from [111]": "over 50"}, "hole_density_of_states_mass_mₑ": 11, "effective_density_of_valence_states_at_300_K_per_cm3": 9e+20, "valence_top_at": "zone-boundary point k = (0.5, 0.5, 0.5)", "distance_to_the_next_valence_band_eV": 0.0}, "ground_state": {"method": "r²SCAN+rVV10", "program": "dft", "energy_above_hull_meV_per_atom": 139, "magnetic_order": "none"}, "notes_on_the_results": {"notes": ["The conduction band comes within 0.02 eV of its bottom at the zone-boundary point k = (0.5, 0, 0) too.", "Electrons, whose edge lies at a point near k = (0.28, 0.02, −0.05): 1.89 mₑ at 5° from [011], 3.64 at 10° from [01−1] and 86 normal to the bc plane, with a harmonic mean of 3.68. Their band comes within 0.02 eV of that edge at the zone-boundary point k = (0.5, 0, 0). Their density-of-states mass, with all bands and valleys, is 5.47 mₑ. At the edge's own wavevector, the next band lies 0.33 eV higher. Among the states within 0.1 eV of the edge, that vertical distance falls to about 0.06 eV.", "Holes, whose edge lies at the zone-boundary point k = (0.5, 0.5, 0.5): 5.31 mₑ at 5° from [01−1], 25.3 at 18° from the normal to the bc plane and 69 at 8° from [111], with a harmonic mean of 12.4. Their density-of-states mass, with all bands and valleys, is 10.8 mₑ. At the edge's own wavevector, the next band lies 0.14 eV lower. Among the states within 0.1 eV of the edge, that vertical distance falls to zero.", "HSE06 puts a band edge in another valley, so the masses may differ from these.", "The remaining notes are on the crystal's structure and ground state.", "Its volume ends 5% smaller than in the measured structure from which it began. The calculation leaves out thermal and zero-point expansion."], "on_the_method": {"known_error": "We have no test on crystals of molecules or on bands as narrow as its electrons' and holes', whose masses depend strongly on the functional, and whose real carriers often hop as small polarons."}}, "run_times": {"this_property": ["r²SCAN+rVV10 single point with band energies, 6 runs (74 atoms, 18 k-points): from 18 s (bands at 51 k-points) to 62 s (bands at 320 k-points) on 16 vCPUs, summing to 3.6 min.", "BoltzTraP2, band interpolation and Boltzmann transport (74 atoms, 7 bands, 564 irreducible k-points): 12 s on 4 vCPUs (AMD EPYC).", "Together these used 59 vCPU-minutes."]}}